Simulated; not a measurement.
{"formula": "Zr3MnIr2", "space_group": "P4/mmm", "property": "Mössbauer parameters", "of": {"nucleus": "193Ir"}, "method": {"name": "r²SCAN", "program": "dft", "known_error": "These runs use the DFT code's usual PAW data, as the ground state did."}, "notes": ["The hyperfine field rests on the calculated magnetic order, leaves out its orbital and dipolar parts, which can be as large, and isn't given as a value. It has hardly been tested at this nucleus, and may be several times off.", "Spin–orbit coupling is left out, which can move the gradients at and beside Ir. In our tests it moved some heavy elements' by next to nothing, and Bi's in Bi₂Se₃ by over half.", "The gradients are those of the magnetic state, whose order, uneven filling of the orbitals or slight distortion can give a site a gradient or an asymmetry that the structure's symmetry forbids.", "The remaining notes are on the crystal's structure and ground state.", "r²SCAN can give a metal moments that are too large, or that the real one lacks, and can choose the wrong order."], "values": {"sites": {"Ir": {"isomer_shift_mm_per_s": 1.66, "quadrupole_splitting_mm_per_s": -1.63, "Vzz_1e21_V_per_m2": -10.6, "asymmetry": 0, "Vzz_axis": "along c", "contact_hyperfine_field_T": null}}}, "structure": {"cell": {"a": 3.291, "c": 10.049}, "sites": [["Zr", "1a", 0, 0, 0], ["Zr", "2g", 0, 0, 0.326], ["Mn", "1d", 0.5, 0.5, 0.5], ["Ir", "2h", 0.5, 0.5, 0.1588]], "relaxed_in": "r²SCAN", "starting_structure": "a guess, made by putting other elements into a known structure and scaling its cell"}, "ground_state": {"method": "r²SCAN", "program": "dft", "energy_above_hull_meV_per_atom": 119, "magnetic_order": "antiferromagnetic"}, "notes_on_the_results": {"notes": ["The parameters are for atoms at rest. Velocities are for the γ ray of 73 keV. The splitting has the sign of eQVzz, for the ground level's tabulated quadrupole moment Q of +751 mb (Stone, IAEA, INDC(NDS)-0833, 2021).", "At Ir, a coarser mesh of k-points changes the quadrupole splitting by 0.09 mm/s.", "At Ir the calculation gives a contact hyperfine field of size 39.6 T.", "By Löwdin's projections in the DFT code, Ir's d orbitals hold 8.04 electrons, and dxy + dx²−y² − (dxz + dyz)/2 − dz² is +0.05, with z along the axis of Vzz. These counts move charge from anions to cations, so they compare only between sites with like neighbours, and to about 0.03 electron. A positive imbalance makes Vzz more positive, but uneven p orbitals, which aren't counted, often outweigh it.", "The isomer shift is against Ir metal, from the density at the nucleus by a straight line that is fitted to the measured shifts of 7 sites. So few sites make the known error itself unsure, and five of them are complex ions, which we calculated in salts of our own choice."]}, "run_times": {"this_property": ["r²SCAN single point with electric field gradients (12 atoms, 900 k-points, spin-polarised): 3.4 min on 4 vCPUs (Intel Xeon).", "r²SCAN single point with electric field gradients on a coarser k-mesh as a check (12 atoms, 484 k-points, spin-polarised): 2.9 min on 4 vCPUs (Intel Xeon).", "r²SCAN single point (12 atoms, 484 k-points, spin-polarised): 25 s on 16 vCPUs (AMD EPYC).", "Together these used 32 vCPU-minutes."]}}